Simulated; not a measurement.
{"formula": "Sc4Bi3Te", "space_group": "Cmmm", "property": "surface energy and work function", "of": {"face": "(1 1 0)", "termination": "half a plane of BiTe, with 2 Sc at 1.73 Å beneath it as cut"}, "method": {"name": "r²SCAN+rVV10 on a slab", "program": "dft", "known_error": "In our r²SCAN tests, work functions were 0.2 eV too low on average and up to 0.7 (37 faces of 16 crystals), and five elements' mean surface energies within 21% of measurement; compounds' are untested."}, "notes": ["The surface stress is rough: in our test on one face of a metal, it went from 0.8 to 1.9 N/m with the mesh and the thickness.", "The cut leaves half of one plane on each side, and a face that ends in a whole plane can have very different values.", "The cut breaks 9.8 Sc–Bi (2.98 Å) and 9.8 Sc–Te (2.99 Å) bonds per nm², for the two new faces together.", "The slab is bare and stoichiometric. A learned potential (PET-OMat) chose its cut and starting positions, from which r²SCAN+rVV10 relaxed it. A reconstruction may have been missed, and no other thickness was tried.", "The values leave out spin–orbit coupling."], "values": {"surface_energy_J_per_m2": 1.21, "work_function_eV": 4.57, "tensile_surface_stress_averaged_over_directions_N_per_m": -0.2, "outer_atoms_move_out_from_slab_middle_A": {"Bi": 0.13, "Te": -0.01}}, "structure": {"cell": {"a": 8.417, "b": 11.905, "c": 4.209}, "sites": [["Sc", "4g", 0.2523, 0, 0], ["Sc", "4j", 0, 0.2509, 0.5], ["Bi", "2c", 0.5, 0, 0.5], ["Bi", "4e", 0.25, 0.25, 0], ["Te", "2d", 0, 0, 0.5]], "relaxed_in": "r²SCAN+rVV10", "starting_structure": "a calculated one from the Alexandria database", "slab": {"atoms": 32, "thickness_A": 13.7, "surface_cell": {"a": 7.29, "b": 8.42, "gamma": 90.0}}}, "ground_state": {"method": "r²SCAN+rVV10", "program": "dft", "energy_above_hull_meV_per_atom": 13, "magnetic_order": "none"}, "run_times": {"this_property": ["The learned potential PET-OMat, first guess at the structure, which DFT may not use (8 atoms): 9 s on 4 vCPUs (Intel Xeon).", "The learned potential PET-OMat, screening and relaxations of candidate slabs, 3 runs (at most 112 atoms): from 31 s (1 face) to 1.9 min (13 faces) on 16 vCPUs, summing to 3.3 min.", "r²SCAN+rVV10 relaxation in a fixed cell, 2 runs (cell with vacuum): 4 s (32 atoms, 25 k-points, 5 steps) and 5 s (24 atoms, 45 k-points, 4 steps) on one H100 GPU.", "r²SCAN+rVV10 single point, 4 runs: from 26 s (8 atoms, 1,001 k-points) to 4.4 min (32 atoms, 49 k-points, cell with vacuum) on 4 vCPUs, summing to 6.9 min.", "r²SCAN+rVV10 relaxation in a fixed cell (32 atoms, 25 k-points, cell with vacuum, 5 steps): 48 s on 16 vCPUs (AMD EPYC).", "r²SCAN+rVV10 single point, 2 runs: 37 s (32 atoms, 56 k-points, cell with vacuum) and 66 s (16 atoms, 560 k-points) on 16 vCPUs.", "Together these used 2.0 vCPU-hours and 9 s of an H100.", "These runs were for 3 cuts of its faces together."]}}